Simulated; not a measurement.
{"formula": "Ti3Rh2In3", "space_group": "P-62m", "property": "optical response and colour of a metal", "method": {"name": "r²SCAN", "program": "dft", "known_error": "In our tests on 21 metals, its reflectance near 633 nm missed the measured one by 4 percentage points in the median, but by 19 to 28 in copper, TiN and AuAl₂, and in an earlier test by 38 in VN."}, "notes": ["The spectrum is that of independent particles, without local fields or spin–orbit coupling. The free electrons' damping isn't calculated, but taken as 0.1 eV. The transitions between bands are smeared by 0.1 eV, and their lifetimes, which would smooth peaks and dips, are left out.", "A reflectance is a flat surface's at normal incidence, and the colour is that of its mirror reflection in daylight. They and ε are means over polarisations. The film is free-standing and has that mean ε, and the sunlight is AM1.5G. The sphere is far smaller than the wavelength, and a value for a range is a mean over photon energy. The dip is the lowest clear local minimum from 390 to 750 nm, and its place is only rough.", "The lowest plasmon is taken as the first energy at which ε₁ rises through zero with an ε₂ under 2, or under 5 if that zero is sharp. The strongest peak of energy loss can lie far higher. Over 8 eV ε₁ often grazes zero, so the plasmon can be many eV wide, and another zero could have counted. Its energy hasn't been tested against measurement."], "values": {"unscreened_plasma_energy_of_free_electrons_eV": 2.48, "least_unscreened_plasma_energy_over_polarisations_eV": 1.81, "polarisation_of_plasmon_and_onset": "along c", "lowest_plasmon_eV": 13.41, "interband_onset_eV": null, "reflectance_percent": {"450 nm": 52, "550 nm": 54, "633 nm": 53, "650 nm": 55}, "permittivity_at_633_nm": {"ε1": 0.45, "ε2": 20}, "dip_in_reflectance": {"wavelength_nm": 390, "reflectance_percent": 47}, "interband_ε2": {"0.5 eV": 68, "0.75 eV": 56, "1 eV": 53, "1.25 eV": 44, "1.5 eV": 34, "2 eV": 20, "3 eV": 16, "5 eV": 9.6}, "colour_CIELAB": {"L*": 78, "a*": 0, "b*": 2, "C*": 2}, "sunlight_absorbed_by_an_opaque_piece_percent": 41, "daylight_through_a_10_nm_film_percent": 21, "width_of_hyperbolic_range_eV": 0.0, "absorption_of_a_small_sphere_in_water_um2_per_um3": {"400 to 700 nm": 13, "700 to 1350 nm": 3.9}, "mean_interband_ε2_from_800_to_2500_nm": 50}, "structure": {"cell": {"a": 7.277, "c": 3.07}, "sites": [["Ti", "3f", 0.4189, 0, 0], ["Rh", "2d", "1/3", "2/3", 0.5], ["In", "3g", 0.7634, 0, 0.5]], "relaxed_in": "r²SCAN", "starting_structure": "a calculated one from the Materials Project"}, "ground_state": {"method": "r²SCAN", "program": "dft", "energy_above_hull_meV_per_atom": 0, "magnetic_order": "none"}, "notes_on_the_results": {"notes": ["The free electrons' plasma energy is 2.48 eV (1.8 across c and 3.4 along c). The plasmon is given for light polarised along c, where the crystal conducts best. That polarisation's ε₁ first rises through zero at 0.55 eV, but with an ε₂ of 62 that is too damped to count as a plasmon. The lowest zero that is sharp, or has little loss, is the plasmon at 13.41 eV.", "For light polarised along c, the ε₂ of the transitions between bands is already over 1 at 0.3 eV, the lowest energy that is looked at, so no onset is given. A clear window, in which it stays under 1 just above the plasmon, is looked for only where the plasmon lies under 5 eV.", "At 633 nm, depending on the polarisation, it reflects 55% across c and 51% along c, a contrast of 3 points by the unrounded values.", "The absorption of a small sphere of it in water has no strong, clear peak between 0.5 and 5 eV, but rises to 46 μm² per μm³ by 5 eV. The sphere's plasmon needs ε₁ near −3.5 and a small ε₂.", "From 3.59 eV to 3.92 eV, ε₁ is negative for one polarisation and positive for another, and that is the widest of several such stretches. But to count as hyperbolic it has to be larger in size than ε₂ in both, and no such range is 0.05 eV wide. Within that stretch it comes nearest at 3.67 eV, where ε is 2.1 + 16i across c and −3.2 + 24i along c."]}, "run_times": {"this_property": ["r²SCAN single point with independent-particle optics (8 atoms, 504 k-points, 67 empty bands): 23 min on 4 vCPUs (AMD EPYC)."]}}